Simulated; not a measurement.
{"formula": "Fe2CrGe", "space_group": "I4/mmm", "property": "magnetic ground state among collinear orders", "method": {"name": "r²SCAN", "program": "dft", "known_error": "On metals of V to Ni other than oxides and halides in our tests, it told rightly whether a magnet has a net moment or is an antiferromagnet in 82 of 96, made strong magnets' net moments 14% too large on average, and gave moments to 13 of 22 that have no magnetic order. Its competing phases and elements may have used any of our builds. Put on one zero, their energies agreed within 0.13 meV per atom in nine of ten, but about one magnetic run in fifty ended in another state."}, "notes": ["The moments are spins alone, and a site's is that within a sphere whose radius is about 0.4 of its atom's shortest bond.", "Moments that are too large can reverse the polarisation's sign, as they do in iron.", "r²SCAN puts the magnetic metals Cr, Fe and Co too low in energy beside many of their compounds, so one that has been made can seem unstable, most of all where that element is among its competing phases.", "In our tests r²SCAN made most magnetic metals' net moments too large, a few by over half. A weak moment can be several times too large, and even a large one may not be real."], "caution": "Some of these results are doubtful; see the notes after them.", "values": {"magnetic_order": "ferrimagnetic", "kind_of_order_is_decided_in_this_method": true, "net_moment_μB_per_formula_unit": 1.84, "magnetisation_T": 0.42, "site_moments_μB": {"Fe": 2.62, "Cr": -2.94, "Ge": 0.05}, "spin_polarisation_at_fermi_level_percent": -82, "list_of_orders": [{"order": "the ground state's order (spins opposed in none of the Fe–Fe pairs at 2.57 Å, all of the Cr–Fe pairs at 2.66 Å and none of the Fe–Fe pairs at 3.90 Å)", "energy_meV_per_magnetic_atom": 0}, {"order": "spins opposed in none of the Fe–Fe pairs at 2.57 Å, half of the Cr–Fe pairs at 2.66 Å and all of the Fe–Fe pairs at 3.90 Å", "energy_meV_per_magnetic_atom": 90}, {"order": "spins opposed in half of the Fe–Fe pairs at 2.57 Å, 3/4 of the Cr–Fe pairs at 2.66 Å and half of the Fe–Fe pairs at 3.90 Å", "energy_meV_per_magnetic_atom": 153}, {"order": "spins opposed in all of the Fe–Fe pairs at 2.57 Å, half of the Cr–Fe pairs at 2.66 Å and all of the Fe–Fe pairs at 3.90 Å", "energy_meV_per_magnetic_atom": 231}]}, "structure": {"cell": {"a": 3.63, "c": 7.792}, "sites": [["Fe", "4d", 0, 0.5, 0.25], ["Cr", "2a", 0, 0, 0], ["Ge", "2b", 0, 0, 0.5]], "relaxed_in": "r²SCAN", "starting_structure": "a calculated one from the Alexandria database"}, "ground_state": {"method": "r²SCAN", "program": "dft", "energy_above_hull_meV_per_atom": 111}, "notes_on_the_results": {"notes": ["By their coarse meshes of k-points, the list's energies can be several meV off.", "The polarisation is averaged over about 0.1 eV, and is negative since it favours the minority spin.", "The crystal's relaxation moved far from the starting structure.", "Spins are parallel out to 2.57 Å, and opposed in all of the Cr–Fe pairs at 2.66 Å and in none of the Cr–Cr pairs at 3.63 Å.", "This is the lowest state found from 15 collinear starts. The list's distances and energies, per Fe or Cr atom, are from rougher runs with fewer k-points, on the structure relaxed from parallel spins. Some spins of a parallel start turned over by themselves, so there is no relaxed parallel state to compare with. The list leaves out further states, from +218 up."]}}